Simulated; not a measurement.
{"formula": "LaAcTh2Sb4", "space_group": "P2/m", "property": "Bader charges", "method": {"name": "r²SCAN+rVV10, with Bader's analysis of the density", "program": "our DFT code", "known_error": "In our tests on over 100 crystals, our DFT code's and VASP's mean charges of an element differed by 0.01 e in the median, and by about 0.3 e at most, in perchlorates, where our DFT code's match a calculation with all the electrons."}, "notes": ["A Bader charge is not an oxidation state: in a salt it's usually smaller, and in an alloy it also counts how the atoms share the space.", "Our own script averages the atoms' charges, and gives any maximum of the density on a bond between two like atoms of a non-metal or metalloid to those atoms.", "Electrons between the atoms, as in an electride, count as an atom's unless the density has a maximum there.", "The values leave out spin–orbit coupling."], "values": {"mean_charges_e": {"La": 1.54, "Ac": 1.68, "Th": 1.78, "Sb": -1.69}, "mean_basin_volumes_Å3": {"La": 25.0, "Ac": 27.6, "Th": 25.9, "Sb": 42.3}}, "structure": {"cell": {"a": 7.933, "b": 4.58, "c": 7.978, "beta": 109.36}, "sites": [["La", "1a", 0, 0, 0], ["Ac", "1e", 0.5, 0.5, 0], ["Th", "1f", 0, 0.5, 0.5], ["Th", "1g", 0.5, 0, 0.5], ["Sb", "2m", 0.2416, 0, 0.7364], ["Sb", "2n", 0.2498, 0.5, 0.2605]], "relaxed_in": "r²SCAN+rVV10", "starting_structure": "a calculated one from the Alexandria database"}, "ground_state": {"method": "r²SCAN+rVV10", "program": "our DFT code", "energy_above_hull_meV_per_atom": 3, "magnetic_order": "none"}, "run_times": {"this_property": ["Our DFT code, r²SCAN+rVV10 single point with Bader charges (8 atoms, 336 k-points): 31 s on 16 vCPUs (Intel Xeon)."]}}